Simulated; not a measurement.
{"formula": "InVSbF6", "space_group": "P3", "property": "lattice thermal conductivity", "of": {"temperature_K": 600}, "method": {"name": "the phonons' Boltzmann equation by relaxation times, with three-phonon and isotope scattering but none by spins, and wave-like tunnelling between branches, on forces from r²SCAN+U+rVV10", "program": "The DFT code and phono3py 4.13, with our own scripts for the force constants", "known_error": "In our tests near 300 K, some in PBEsol, crystals that were too anharmonic for this method or had imaginary modes came out at 0.3 to 4 times the measured value."}, "notes": ["The crystal is taken as perfectly ordered, and any mixing of its elements on one kind of site, as in a solid solution, would usually lower the conductivity, and greatly if their masses differ widely.", "The forces are those of the ferromagnetic state that was calculated, at 0 K. Heat that the spins carry is left out, and so is their scattering of phonons. That scattering would lower the lattice's part, above all where the spins are disordered. In our test at 300 K, MnF₂, MnO and MnTe, and NiO and Fe₂O₃ with a U, came out at 0.7 to 1.4 times their measured conductivities, but Cr₂O₃ at 3.4 times.", "An element's sites are numbered in the order in which the structure lists them.", "The values leave out spin–orbit coupling.", "The remaining notes are on the crystal's structure and ground state.", "In our tests on five chlorides and bromides, the gap in r²SCAN with a U was up to 1.5 eV too narrow. We have tested no fluoride, whose gap may be several eV too narrow.", "With spin–orbit coupling a gap in r²SCAN+U+rVV10 is usually too narrow, so it needn't be nearer the real one than the gap without.", "r²SCAN+U+rVV10 can choose the wrong magnetic order, or give one to a crystal that really has none."], "caution": "Some of these results are doubtful; see the notes after them.", "structure": {"cell": {"a": 5.854, "c": 4.896}, "sites": [["In", "1a", 0, 0, 0], ["V", "1b", "1/3", "2/3", 0.5442], ["Sb", "1c", "2/3", "1/3", 0.4582], ["F", "3d", 0.0687, 0.7336, 0.3378], ["F", "3d", 0.4564, 0.0412, 0.7321]], "relaxed_in": "r²SCAN+U+rVV10 (U = 1 eV on V)", "starting_structure": "a calculated one from the Alexandria database"}, "values": {"conductivity_W_per_m_K": null}, "ground_state": {"method": "r²SCAN+U+rVV10", "program": "dft", "energy_above_hull_meV_per_atom": 248, "magnetic_order": "ferromagnetic", "kind_of_order_is_decided_in_this_method": false}, "notes_on_the_results": {"notes": ["The conductivity isn't settled, since the fitted force constants give imaginary phonons, among them one of 14i cm⁻¹ at L (in the Brillouin zone of P3), with 55% of its kinetic energy on F (42% on F1 and 13% on F2), 19% on V, 13% on Sb and 12% on In, so the crystal may be unstable at 0 K in this method, though the error from the fit or the k-points can be as large in a soft mode.", "With the imaginary modes simply left out, phono3py gives 0.81 W/(m K) at 600 K, as a mean over directions, with principal values from 0.56 to 0.94. That is by relaxation times and tunnelling, and without four-phonon scattering. It may be far off, and counts as no value. In our test in DFT, five real crystals with modes of up to 110i cm⁻¹ came out at 0.3 to 1.9 times their measured conductivities.", "Its harmonic spectrum, by frozen waves, leaves it unsettled whether any mode is imaginary. The lowest came out at 12i cm⁻¹ at L.", "The remaining notes are on the crystal's structure and ground state.", "The magnetic order is undecided, since the lowest states are too close to rank with confidence.", "The gap depends on the order: in r²SCAN+U+rVV10 and on the same k-points, another state, with opposed spins and no net moment, has a gap that is 0.11 eV wider."]}, "run_times": {"this_property": ["Drawing of randomly displaced supercells: 2 s on 4 vCPUs (AMD EPYC).", "r²SCAN+U+rVV10 single point, 162 runs (spin-polarised): from 10 s (45 atoms, 9 k-points) to 76 s (36 atoms, 18 k-points) on 16 vCPUs, summing to 53 min.", "PBEsol+U single point (9 atoms, 80 k-points, spin-polarised): 10 s on 4 vCPUs (AMD EPYC).", "PBEsol+U relaxation, 2 runs (9 atoms, spin-polarised): 14 s (4×4×4 k-mesh, 2 steps) and 30 s (80 k-points, 11 steps) on 4 vCPUs (AMD EPYC).", "PBEsol+U relaxation (9 atoms, 300 k-points, spin-polarised, 2 steps): 10 s on 16 vCPUs (AMD EPYC).", "PBEsol+U single point with band energies (9 atoms, 300 k-points, bands at 92 k-points, spin-polarised): 15 s on 16 vCPUs (AMD EPYC).", "PBEsol+U single point with band energies, 2 runs (9 atoms, 300 k-points, spin-polarised): 38 s (bands at 47 k-points) and 53 s (bands at 42 k-points) on 4 vCPUs (AMD EPYC).", "PBEsol+U DFPT permittivity and Born charges with their ground state (9 atoms, 5×5×5 k-mesh, further k-points of its own for the field's response, spin-polarised): 26 s on 16 vCPUs (AMD EPYC).", "phono3py, harmonic phonons, after a fit of force constants to given forces (9 atoms, 891 q-points): 40 s on 16 vCPUs (AMD EPYC).", "phono3py, phonon Boltzmann transport by relaxation times with three-phonon scattering, after a fit of force constants to given forces (9 atoms, 891 q-points): 2.1 min on 16 vCPUs (AMD EPYC).", "Together these used 15 vCPU-hours."]}}